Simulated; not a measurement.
{"formula": "LaCO", "space_group": "C2/m", "property": "a calculation that gave no result", "of": {"calculation": "a search for hops corrected by DFT", "settings": {"ion": "La", "by": "interstitial", "directions": 1}}, "method": {"name": "a search for hops corrected by DFT, for the crystal as relaxed in r²SCAN", "program": "UPET 0.3.1, and the DFT code"}, "notes": ["The remaining notes are on the crystal's structure and ground state.", "The gap in r²SCAN is typically 20 to 30% too narrow, by our tests."], "structure": {"cell": {"a": 7.087, "b": 4.003, "c": 7.351, "beta": 95.47}, "sites": [["La", "4i", 0.184, 0, 0.2077], ["C", "4i", 0.4594, 0, 0.5718], ["O", "4i", 0.1524, 0, 0.8794]], "relaxed_in": "r²SCAN", "starting_structure": "a calculated one from the Materials Project"}, "ground_state": {"method": "r²SCAN", "program": "dft", "energy_above_hull_meV_per_atom": 34, "magnetic_order": "none"}, "notes_on_the_results": {"notes": ["No barrier is given for interstitial La, since DFT didn't settle the saddle in 10 steps from the learned potential's structure. The search ran in the learned potential PET-MAD, in a supercell of 48 atoms that repeats every 9.7 Å, with the crystal's lattice held. The interstitial is made by adding La³⁺, against a uniform background charge. A real interstitial may take a lower charge than that. As the potential relaxes it in this supercell, without DFT, the interstitial can rest in several forms. Form A is at (0.50, 0.00, 0.00), with 6 O at 2.45 to 2.50 Å, 2 C at 2.89 Å and 6 La at 3.10 Å. Form B, which is 0.06 eV higher, is at (0.52, 0.50, 0.47), with 1 O at 2.42 Å and 6 C at 2.47 to 2.78 Å. In r²SCAN, form A is the lowest, and form B is 0.14 eV higher. Energies are counted from the interstitial's lowest form, and the potential's values, in the same supercell, are in brackets. Those values, all of the potential's other figures below and the lengths of the hops come from structures that the potential relaxed and DFT didn't. The interstitial's hops calculated in r²SCAN are one from form A to form B, in which 2 atoms move together, by 2.83 and 2.38 Å, with its saddle at 0.63 eV (0.69); one from form B to form B, of 4.07 Å along ⟨110⟩, at 1.38 eV (0.89). DFT's steps broke off before they had settled the saddle at 1.38 eV, so that energy is only the last step's, and is no result. The potential's own energies, on structures that it relaxed and DFT didn't, give 0.69 eV in this supercell. Taken as they stand, DFT's give a path along [1 0 −1] at 0.63 eV. That figure comes from a run that broke down, so it is no result. As the potential relaxes it, form B has equivalent places 0.5 Å apart, which the search counts as one. No saddle was sought for the step between them, so if the path needs that step, the barrier may be higher. The potential's own figures are also in doubt, since the interstitial's forms shift against each other by 0.21 eV between supercells of 48 and 288 atoms. Within one search, any second potential only recalculates the energies, with no atom moved, and its figures aren't given here."]}, "run_times": {"this_calculation": ["The learned potential PET-MAD, relaxations and nudged elastic bands for an interstitial's hops, then single points of the smaller cell in PET-OMat (49 atoms, at least 8 paths, minima and saddles relaxed again with 289 atoms): 26 min on 16 vCPUs (AMD EPYC).", "The learned potential PET-MAD, finite-difference Hessian to precondition DFT's steps, 4 runs (49 atoms): 49 to 52 s each on 4 vCPUs (AMD EPYC), summing to 3.4 min.", "r²SCAN single point, 32 runs (49 atoms, 1 k-point, charged cell): 11 to 21 s each on 4 vCPUs (AMD EPYC), summing to 8.9 min.", "Together these used 7.9 vCPU-hours."]}}